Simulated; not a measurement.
{"formula": "MgFe2(PO4)2", "space_group": "C2/c", "property": "refractive index and optical absorption", "method": {"name": "r²SCAN+U by independent particles, moved to HSE06's gap, without excitons, local fields, phonons or spin–orbit coupling", "program": "dft", "known_error": "We have no test on magnets, and in our tests on 54 other crystals with direct gaps over 1.2 eV, it missed the refractive index measured below the gap by 3% on average."}, "notes": ["In a magnet one shift for all transitions is crude, and those within an ion's own shell, which colour many such crystals, are missing.", "The onsets share the error of HSE06's gap. In our tests on 44 magnetic insulators of 3d metals, HSE06 missed the measured gap, mostly an edge of absorption, by 0.7 eV on average, and was usually too wide.", "The remaining notes are on the crystal's structure and ground state.", "In our tests on oxides, the gap in r²SCAN with a U missed measured ones by 0.5 eV on average, and was about as often too wide as too narrow.", "r²SCAN+U can choose the wrong magnetic order, or give one to a crystal that really has none."], "caution": "The crystal's structure or ground state is in some doubt; see the notes after the results.", "values": {"refractive_index_at_long_wavelengths": 1.71, "electronic_permittivity": 2.92, "refractive_index_at_589_nm": 1.73, "refractive_index_at_589_nm_by_polarisation": {"along b": 1.72, "perpendicular to the bc plane": 1.72, "along c": 1.75}, "birefringence_at_long_wavelengths": 0.03, "birefringence_at_589_nm": 0.033, "abbe_number": 50, "onset_of_direct_absorption_at_1_per_μm_eV": 4.44, "onset_above_band_gap_eV": 0.99, "onset_of_direct_absorption_at_10_per_μm_eV": 6.38, "direct_absorption_at_589_nm_per_μm": 0, "efficiency_of_an_ideal_solar_cell_0.5_μm_thick_by_direct_absorption_percent": 0.1}, "structure": {"cell": {"a": 16.439, "b": 5.144, "c": 16.382, "beta": 120.41}, "sites": [["Mg", "8f", 0.1527, 0.2084, 0.1234], ["Fe", "4c", 0.25, 0.25, 0], ["Fe", "4e", 0, 0.0288, 0.25], ["Fe", "8f", 0.0941, 0.1949, 0.4652], ["P", "8f", 0.0236, 0.302, 0.6136], ["P", "8f", 0.2107, 0.2251, 0.3544], ["O", "8f", 0.032, 0.405, 0.0973], ["O", "8f", 0.0625, 0.242, 0.7172], ["O", "8f", 0.0821, 0.2218, 0.9495], ["O", "8f", 0.0816, 0.1427, 0.5805], ["O", "8f", 0.1149, 0.2171, 0.3527], ["O", "8f", 0.2006, 0.2532, 0.2592], ["O", "8f", 0.2336, 0.0436, 0.5787], ["O", "8f", 0.2328, 0.4752, 0.0946]], "relaxed_in": "r²SCAN+U (U = 2.5 eV on Fe)", "starting_structure": "a calculated one from the Materials Project"}, "ground_state": {"method": "r²SCAN+U", "program": "dft", "energy_above_hull_meV_per_atom": 42, "magnetic_order": "ferrimagnetic", "kind_of_order_is_decided_in_this_method": false}, "notes_on_the_results": {"notes": ["Every transition is moved up by 0.67 eV, which makes the least direct gap 3.63 eV, as in HSE06. The band gap in HSE06 is 3.45 eV, and without a phonon or the flip of a spin nothing is absorbed between the two.", "The transition across r²SCAN+U's least direct gap, at Γ, is forbidden or nearly so: its Kane energy 2|p|²/m is under 0.01 eV. The first transition at that point whose mean Kane energy is 1 eV or more lies 2.80 eV higher.", "Direct absorption that is under 1 per μm, but can still matter in a thick piece, begins at the least direct gap of 3.63 eV.", "The polarisations' onsets lie close together: their spread, from where one reaches 1 per μm to where all do, is 0.07 eV.", "Up to 11 eV, the mean ε₂, smoothed by 0.1 eV, has a peak of 0.19 at 4.5 eV.", "The remaining notes are on the crystal's structure and ground state.", "The magnetic order is undecided, since the lowest states are too close to rank with confidence."]}, "run_times": {"this_property": ["HSE06 single point with band energies (52 atoms, 24 k-points, bands at 4 k-points, spin-polarised): 5.0 min on 32 vCPUs (Intel Xeon).", "r²SCAN+U single point with independent-particle optics (52 atoms, 80 k-points, 40-point k-mesh for the optics, 385 bands, k·p interpolation between the k-points, spin-polarised): 2.0 min on 16 vCPUs (AMD EPYC).", "r²SCAN+U single point with independent-particle optics (52 atoms, 80 k-points, 1 k-point for the optics, 116 empty bands, spin-polarised): 3.2 min on 16 vCPUs (AMD EPYC).", "Together these used 4.0 vCPU-hours."]}}